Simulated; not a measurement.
{"formula": "LaHfSb", "space_group": "I4/mmm", "property": "electric field gradients and quadrupole couplings", "method": {"name": "r²SCAN+rVV10", "program": "dft", "known_error": "In our tests on 74 crystals, none a known magnet or with a U, 83 quadrupole couplings lay typically 10% from the measured ones, but small ones can be far off, and in four salts with nearly degenerate d orbitals Fe's Mössbauer splittings were mostly 1.6 to 3 times too large."}, "notes": ["The gradients are for atoms at rest. Vzz is the tensor's principal value of largest size. A coupling is the size of eQVzz/h, for the isotope's tabulated quadrupole moment Q (Stone, IAEA, INDC(NDS)-0833, 2021).", "Spin–orbit coupling is left out, which can move the gradients at and beside Hf and Sb. In our tests it moved some heavy elements' by next to nothing, and Bi's in Bi₂Se₃ by over half.", "The gradients are those of the magnetic state, whose order, uneven filling of the orbitals or slight distortion can give a site a gradient or an asymmetry that the structure's symmetry forbids. Where it makes a site's atoms differ, the largest is given. An NQR line leaves out the hyperfine field of that order, which would split it.", "The remaining notes are on the crystal's structure and ground state.", "r²SCAN+rVV10 can give a metal moments that are too large, or that the real one lacks, and can choose the wrong order."], "caution": "Some of these results are doubtful; see the notes after them.", "structure": {"cell": {"a": 4.344, "c": 17.514}, "sites": [["La", "4e", 0, 0, 0.178], ["Hf", "4c", 0, 0.5, 0], ["Sb", "4e", 0, 0, 0.3806]], "relaxed_in": "r²SCAN+rVV10", "starting_structure": "a calculated one from the Alexandria database"}, "values": {"sites": {"La": {"Vzz_1e21_V_per_m2": -2.92, "asymmetry": 0.0, "isotope": "139La", "quadrupole_coupling_size_MHz": 14.5, "highest_NQR_line_MHz": 3.11}, "Hf": {"Vzz_1e21_V_per_m2": -7.71, "asymmetry": 1.0, "isotope": "177Hf", "quadrupole_coupling_size_MHz": 628, "highest_NQR_line_MHz": 120}, "Sb": {"Vzz_1e21_V_per_m2": 2.21, "asymmetry": 0.0, "Vzz_axis": "along c", "isotope": "121Sb", "quadrupole_coupling_size_MHz": 29.1, "highest_NQR_line_MHz": 8.72}}}, "ground_state": {"method": "r²SCAN+rVV10", "program": "dft", "energy_above_hull_meV_per_atom": 171, "magnetic_order": "antiferromagnetic", "kind_of_order_is_decided_in_this_method": false}, "notes_on_the_results": {"notes": ["By Löwdin's projections, Sb's p orbital along the axis of Vzz holds 1.25 electrons, and the two across it 1.23 each on average. These counts move charge from anions to cations, so they compare only between sites with like neighbours, and to about 0.03 electron. In our tests an imbalance of under 0.2 electron followed the gradient poorly.", "At La and Hf, a coarser mesh of k-points may change the gradient by up to a quarter, or by 0.04 × 10²¹ V/m² where it is small.", "Where the asymmetry is near 1, Vzz's sign and axis say little.", "The remaining notes are on the crystal's structure and ground state.", "The magnetic order is undecided, since the lowest states are too close to rank with confidence."]}, "run_times": {"this_property": ["r²SCAN+rVV10 single point with electric field gradients, 2 runs (12 atoms, spin-polarised): 28 s (256 k-points) and 73 s (576 k-points) on 16 vCPUs (Intel Xeon).", "r²SCAN+rVV10 single point (12 atoms, 256 k-points, spin-polarised): 30 s on 16 vCPUs (Intel Xeon).", "Together these used 35 vCPU-minutes."]}}